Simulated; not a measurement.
{"formula": "Y0.875Bi0.125VO4", "space_group": "I4_1/amd", "property": "random alloy", "of": {"alloy": "Y1-xBixVO4", "x": 0.125}, "method": {"name": "r²SCAN on a special quasirandom cell of 96 atoms, at 0 K and without the entropy of mixing; the gap is HSE06's without spin–orbit coupling, self-consistent on one k-point, plus what a dense mesh adds in the end members, and with degenerate band edges averaged", "program": "Our DFT code, and icet 4.0 for the arrangement"}, "notes": ["In our tests two codes' mixing energies differed by up to 1.3 meV per atom, which here would be 0.07 eV in the interaction parameter.", "The cell holds only 2 Bi atoms, so it is a rough stand-in for a random alloy.", "The distances are means over each shared site's 8 nearest atoms.", "Our list of phases has no other structure of this formula, so none was compared.", "Coordinates of k are in the reciprocal axes of the conventional cell."], "structure": {"origin_choice": 2, "cell": {"a": 7.151, "c": 6.304}, "sites": [[{"Y": 0.875, "Bi": 0.125}, "4a", 0, 0.75, 0.125], ["V", "4b", 0, 0.25, 0.375], ["O", "16h", 0, 0.0664, 0.2019]], "relaxed_in": "r²SCAN", "starting_structure": "one between the relaxed YVO4 and BiVO4, both begun in the structure of YVO4, which is a measured one from the Crystallography Open Database"}, "values": {"band_gap_eV": 4.25, "band_gap_with_spin_orbit_eV": 4.24, "gap_type": null, "bowing_at_this_x_eV": null, "end_members_gaps_in_this_structure_eV": {"YVO4": 4.49, "BiVO4": 3.75}, "mixing_energy_meV_per_atom": 1.4, "interaction_parameter_eV_per_shared_site": 0.078, "formation_energy_eV_per_atom": -3.145, "density_g_per_cm3": 4.51, "volume_Å3_per_atom": 13.43, "volume_above_vegards_law_percent": 0.0, "mean_nearest_neighbour_distances_Å": {"Y–O": 2.37, "Bi–O": 2.43}}, "ground_state": {"method": "r²SCAN", "program": "our DFT code", "energy_above_hull_meV_per_atom": 1}, "repeats": [{"of": "a random alloy's supercell", "report": ["Where the record gives no value, any figure that this repeat has for it isn't a value either.", "VASP and our DFT code each calculated the alloy's cell and its end members' again in r²SCAN, with the atoms held. The cell had fewer k-points than for its values, whose error the two codes share.", "VASP's mixing energy is 0.1 meV per atom lower, and its forces on the cell differ by up to 0.01 eV/Å.", "On those k-points the cell's gap is 3.26 eV in VASP, and 3.25 in our DFT code. HSE06 wasn't repeated."], "run_times": {"this_calculation": ["Our DFT code, r²SCAN single point with band energies (96 atoms, 1 k-point, bands at 2 k-points): 23 s on 16 vCPUs (AMD EPYC).", "Our DFT code, r²SCAN single point with band energies, 2 runs (12 atoms, bands at 2 k-points): 9 s (256 k-points) and 9 s (6×6×6 k-mesh) on 4 vCPUs (AMD EPYC)."]}}], "notes_on_the_results": {"notes": ["The valence top has only 19% of its weight near k = (0, 0, 0.67). So the gap is neither direct nor indirect, and may be that of an impurity level within YVO4's gap.", "The bowing has no value, since a band edge is unlike the end members'. Taken as they stand, the gaps would give 4.19 eV.", "That figure is of the gap from near k = (0, 0, 0.67) to Γ, which is 4.78 eV in YVO4 and 4.23 in BiVO4.", "The structure is the supercell's average, in YVO4's symmetry, and the atoms lie up to 0.06 Å from its sites. A learned potential took the relaxation's first steps, and DFT finished it.", "The formation energy is relative to hcp Y (ferromagnetic in r²SCAN, unlike the real metal; the moments lower it by about 40 meV per atom), rhombohedral Bi, bcc V and O₂ molecules."], "on_the_method": {"known_error": "In our tests on 35 oxides of early transition metals to which it gave over 4 eV, HSE06's gap was always wider than the measured one, mostly an edge of absorption, by 1.0 eV on average."}}, "run_times": {"this_property": ["Our DFT code, r²SCAN single point, 7 runs (12 atoms): from 4 s (4×4×4 k-mesh, spin-polarised) to 10 s (6×6×6 k-mesh) on 4 vCPUs, summing to 49 s.", "Our DFT code, r²SCAN relaxation, 4 runs (12 atoms): from 7 s (4×4×4 k-mesh, 6 steps) to 10 s (4×4×4 k-mesh, 7 steps) on 4 vCPUs, summing to 33 s.", "Our DFT code, r²SCAN relaxation (96 atoms, 2×2×2 k-mesh, 4 steps): 68 s on 16 vCPUs (AMD EPYC).", "Our DFT code, r²SCAN single point with band energies, 8 runs (12 atoms): from 3 s (4×4×4 k-mesh, bands at 9 k-points) to 13 s (4×4×4 k-mesh, bands at 61 k-points) on 4 vCPUs, summing to 62 s.", "Our DFT code, r²SCAN single point with band energies (96 atoms, 1 k-point, bands at 6 k-points): 31 s on 16 vCPUs (AMD EPYC).", "The learned potential PET-OMat, first guess at the structure, which DFT may not use (12 atoms): 11 s on 4 vCPUs (Intel Xeon).", "The learned potential PET-MAD, relaxations of the shaken end members, with the choice of their supercell (96 atoms): 36 s on 4 vCPUs (Intel Xeon).", "Our DFT code, HSE06 single point with band energies, 4 runs (12 atoms, bands at 3 k-points): from 14 s (32 k-points) to 25 s (2×2×2 k-mesh) on 16 vCPUs (AMD EPYC), summing to 78 s.", "icet and the learned potential PET-MAD, search for a special quasirandom structure, and its relaxation to start DFT from (96 atoms): 37 s on 4 vCPUs (Intel Xeon).", "Our DFT code, r²SCAN+SOC single point with band energies, 2 runs (12 atoms, 2×2×2 k-mesh, bands at 3 k-points): 8 to 9 s each on 4 vCPUs (AMD EPYC).", "Our DFT code, HSE06 single point with unfolded bands (96 atoms, 1 k-point, bands at 3 k-points): 21 min on 16 vCPUs (AMD EPYC).", "Together these used 6.7 vCPU-hours.", "Its runs, timed or not, include those on its pure end members."]}}